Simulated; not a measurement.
{"formula": "K2CdTl3", "space_group": "Cm", "property": "plasma frequency and Fermi velocity", "method": {"name": "r²SCAN", "program": "The DFT code and BoltzTraP2 26.3.1", "known_error": "In our tests on 28 metals, its plasma frequencies missed the measured ones by 13% in the median and were mostly too high, most of all in the magnets Fe and FeSn, at 1.7 and 2.6 times the measured."}, "notes": ["BoltzTraP2 interpolated the bands from 296 irreducible k-points. The sums over the Fermi surface are at 300 K, without spin–orbit coupling. The plasma frequency is Drude's, unscreened. All electrons are taken to have one mean free path λ, which isn't calculated. Correlations that make electrons heavier are left out."], "structure": {"cell": {"a": 12.237, "b": 5.226, "c": 8.591, "beta": 132.86}, "sites": [["K", "2a", 0, 0, 0], ["K", "2a", 0.125, 0, 0.6216], ["Cd", "2a", 0.403, 0, 0.5835], ["Tl", "2a", 0.3987, 0, 0.2142], ["Tl", "2a", 0.715, 0, 0.0277], ["Tl", "2a", 0.732, 0, 0.4084]], "relaxed_in": "r²SCAN", "starting_structure": "a calculated one from the Alexandria database"}, "values": {"plasma_frequency_eV": 2.4, "rms_fermi_velocity_1e5_m_per_s": 4.61, "resistivity_times_mean_free_path_1e-16_ohm_m2": 41.0, "lowest_plasma_frequency_eV": 1.84, "highest_plasma_frequency_eV": 2.85, "resistivity_times_mean_free_path_along_best_axis_1e-16_ohm_m2": 30.6, "resistivity_times_mean_free_path_along_worst_axis_1e-16_ohm_m2": 66.9}, "ground_state": {"method": "r²SCAN", "program": "dft", "energy_above_hull_meV_per_atom": 7, "magnetic_order": "none"}, "notes_on_the_results": {"notes": ["The plasma frequency is 2.85 eV along b, 2.42 at 17° from the normal to the bc plane and 1.84 at 17° from c, with a root mean square of 2.40. On their own k-mesh, these sums have 0.35 states per eV and atom at the Fermi level.", "The resistivity times λ is 30.6 × 10⁻¹⁶ Ω m² along b, 39.3 at 12° from the normal to the bc plane and 66.9 at 12° from c, with a harmonic mean of 41.0."]}, "run_times": {"this_property": ["r²SCAN single point with band energies, 3 runs (6 atoms, 256 k-points): from 16 s (bands at 106 k-points) to 16 s (bands at 320 k-points) on 16 vCPUs (Intel Xeon), summing to 48 s.", "BoltzTraP2, band interpolation and Boltzmann transport, 2 runs (6 atoms, 3 bands): 2 s (106 irreducible k-points) and 2 s (296 irreducible k-points) on 4 vCPUs (Intel Xeon).", "Together these used 13 vCPU-minutes."]}}